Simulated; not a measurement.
{"formula": "NaSc2I6", "space_group": "P-31c", "property": "magnetic ground state among collinear orders", "method": {"name": "r²SCAN+rVV10", "program": "dft", "known_error": "On insulators without a U in our tests, it told rightly whether a magnet has a net moment or is an antiferromagnet in 124 of 135, missed measured ordered moments by 0.4 μB on average, and gave an order to 9 of 22 that really have none. Its competing phases and elements may have used any of our builds. Put on one zero, their energies agreed within 0.13 meV per atom in nine of ten, but about one magnetic run in fifty ended in another state."}, "notes": ["The moments are spins alone, and a site's is that within a sphere whose radius is about 0.4 of its atom's shortest bond.", "A label such as Sc1 counts that element's sites, in the structure's order.", "The values with spin–orbit coupling rest on a further run, with no atom moved and the spins started along c. All the others leave it out.", "Without a U, the gap in r²SCAN+rVV10 of a compound with moments on an open d shell can be several times too narrow."], "caution": "Some of these results are doubtful; see the notes after them.", "structure": {"cell": {"a": 7.469, "c": 13.655}, "sites": [["Na", "2c", "1/3", "2/3", 0.25], ["Sc", "2a", 0, 0, 0.25], ["Sc", "2b", 0, 0, 0], ["I", "12i", 0.0154, 0.3248, 0.624]], "relaxed_in": "r²SCAN+rVV10", "starting_structure": "a calculated one from the Alexandria database"}, "values": {"magnetic_order": "antiferromagnetic", "kind_of_order_is_decided_in_this_method": true, "net_moment_μB_per_formula_unit": 0.0, "site_moments_μB": {"Sc1": [0.3, -0.3], "Sc2": [0.3, -0.3]}, "with_spin_orbit": {"sizes_of_spin_moments_μB": {"Sc": 0.31}}, "without_it_on_the_same_k_points": {"sizes_of_spin_moments_μB": {"Sc": 0.31}}, "list_of_orders": [{"order": "the ground state's order (spins opposed in half of the Sc1–Sc2 pairs at 3.41 Å and none of the Sc1–Sc1 pairs at 7.46 Å)", "energy_meV_per_magnetic_atom": -15.6}, {"order": "spins opposed in half of the Sc1–Sc2 pairs at 3.41 Å and 2/3 of the Sc1–Sc1 pairs at 7.46 Å", "energy_meV_per_magnetic_atom": -15.5}, {"order": "no moments", "energy_meV_per_magnetic_atom": 0}]}, "ground_state": {"method": "r²SCAN+rVV10", "program": "dft", "energy_above_hull_meV_per_atom": 0}, "notes_on_the_results": {"notes": ["By their coarse meshes of k-points, the list's energies can be several meV off.", "Spins are opposed in half of the Sc1–Sc2 pairs at 3.41 Å. The spins form (001) layers 3.4 Å apart, two up and two down.", "This is the lowest state found from ten collinear starts. The list's distances and energies, per Sc, are from rougher runs with fewer k-points, on the structure relaxed from parallel spins. With the two compared states relaxed and with the full k-points, this state lies 37 meV per Sc below the state without moments. The list leaves out further states, from +6.4 up.", "In its magnetic order, a distortion shifts atoms by up to 0.07 Å, which is averaged out in the structure that is given. Before that averaging, Sc1 has 6 I (3 at 2.91 and 3 at 2.95 Å); Sc2 has 6 I (3 at 2.90 and 3 at 2.93 Å)."]}}